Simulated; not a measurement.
{"formula": "Ba2Ag2CoO2Se2", "space_group": "I4/mmm", "property": "surface energy and band edges", "of": {"face": "(1 0 3)", "terminations": ["CoO, with BaAg at 0.88 Å beneath it as cut", "BaAg, with OSe2 at 0.91 Å beneath it as cut"]}, "method": {"name": "r²SCAN on a slab", "program": "dft", "known_error": "Magnets with a gap are untested, and on ten faces of other crystals ionisation energies were on average 0.8 eV too low in r²SCAN and 0.4 eV off in HSE06, and up to 1.7 and 1.1 too low."}, "notes": ["The slab was started in the crystal's magnetic order, and no other was tried at the face.", "The band edges are the crystal's own, and leave out the face's states in the gap, which either side may hold.", "The moments are sizes, for each element's outermost atoms, however deep those lie. Each is within a sphere whose radius is about 0.4 of its atom's shortest bond, so a change in that bond at the face changes the value by that alone.", "The slab's two sides differ, so its energy and stress are their means, and any pair of numbers is in the order of the terminations.", "The slab's atoms weren't shaken in DFT, so any distortion that orders the orbitals at the face may have been missed. In our tests with a U on six faces whose ions have a choice of orbitals, shaking lowered two surface energies, by 12 and 23%.", "The slab is bare and stoichiometric. A learned potential (PET-OMat) chose its cut and starting positions, from which r²SCAN relaxed it, with its middle held. A reconstruction may have been missed.", "The remaining notes are on the crystal's structure and ground state.", "r²SCAN can choose the wrong magnetic order, or give one to a crystal that really has none."], "caution": "Some of these results are doubtful; see the notes after them.", "values": {"mean_surface_energy_J_per_m2": 0.59, "ionisation_energy_eV": [4.61, 3.71], "electron_affinity_eV": [3.4, 2.5], "filled_surface_states_above_valence_top_eV": 0.33, "mean_tensile_surface_stress_averaged_over_directions_N_per_m": -0.2, "outer_atoms_move_out_from_slab_middle_A": [{"Co": {"least": -0.54, "greatest": -0.25}, "O": -0.11}, {"Ag": -0.32, "Ba": -0.25}], "moment_within_spheres_of_topmost_atoms_μB": [{"Co": 2.17}, {"Co": 2.37}], "their_moment_within_spheres_in_the_crystal_μB": [{"Co": 2.43}, {"Co": 2.43}]}, "structure": {"cell": {"a": 4.202, "c": 20.323}, "sites": [["Ag", "4d", 0, 0.5, 0.25], ["Ba", "4e", 0, 0, 0.4134], ["Co", "2a", 0, 0, 0], ["O", "4c", 0, 0.5, 0], ["Se", "4e", 0, 0, 0.1616]], "relaxed_in": "r²SCAN", "starting_structure": "a measured one from the Crystallography Open Database", "slab": {"atoms": 90, "thickness_A": 17.9, "surface_cell": {"a": 8.4, "b": 12.14, "gamma": 80.0}}}, "ground_state": {"method": "r²SCAN", "program": "dft", "energy_above_hull_meV_per_atom": 62, "magnetic_order": "antiferromagnetic"}, "notes_on_the_results": {"notes": ["A calculation of the band edges in HSE06 failed.", "The final run, on a finer mesh than the relaxation's, leaves forces of up to 0.12 eV/Å, so the moves are rough.", "The cut breaks 8.0 Ba–Se (3.34 Å), 4.0 Ag–Se (2.76 Å), 4.0 Ba–O (2.74 Å) and 2.0 Co–O (2.10 Å) bonds per nm², besides 4.0 Ag–Ag (2.97 Å) and 2.0 Co–Se (3.28 Å) contacts, for the two new faces together.", "Another cut of this face gives 0.67 J/m².", "The remaining notes are on the crystal's structure and ground state.", "Without a U, the gap in r²SCAN of a compound with moments on an open d shell can be several times too narrow."]}, "run_times": {"this_property": ["The learned potential PET-OMat, first guess at the structure, which DFT may not use (18 atoms): 14 s on 4 vCPUs (AMD EPYC).", "The learned potential PET-OMat, screening and relaxations of candidate slabs, 5 runs: from 1.7 min (at most 96 atoms, 1 face) to 6.0 min (at most 96 atoms, 11 faces) on 16 vCPUs (AMD EPYC), summing to 17 min.", "r²SCAN relaxation in a fixed cell, 10 runs (spin-polarised, cell with vacuum): from 57 s (36 atoms, 9 k-points, 6 steps) to 36 min (90 atoms, 6 k-points, 9 steps) on 16 vCPUs (AMD EPYC), summing to 2.0 h.", "r²SCAN single point, 20 runs (spin-polarised): from 35 s (36 atoms, 9 k-points, cell with vacuum) to 42 min (90 atoms, 12 k-points, cell with vacuum) on 16 vCPUs (AMD EPYC), summing to 3.1 h.", "r²SCAN single point, 2 runs (18 atoms, spin-polarised): 3.8 min (48 k-points) and 6.8 min (42 k-points) on 4 vCPUs (AMD EPYC).", "r²SCAN single point with band energies, 5 runs (spin-polarised, cell with vacuum): from 5.3 min (54 atoms, 25 k-points, bands at 28 k-points) to 46 min (90 atoms, 12 k-points, bands at 17 k-points) on 16 vCPUs (AMD EPYC), summing to 2.1 h.", "r²SCAN single point with band energies (18 atoms, 20 k-points, bands at 1 k-point, spin-polarised): 33 s on 4 vCPUs (AMD EPYC).", "HSE06 single point with band energies (18 atoms, 20 k-points, bands at 1 k-point, spin-polarised): 70 s on 16 vCPUs (AMD EPYC).", "HSE06 single point, out of memory (72 atoms, 4 k-points, spin-polarised, cell with vacuum): 12 s on 16 vCPUs (AMD EPYC).", "HSE06 single point (36 atoms, 9 k-points, spin-polarised, cell with vacuum): 1.7 h on 16 vCPUs (AMD EPYC).", "HSE06 single point, with its SCF unconverged, 2 runs (36 atoms, 9 k-points, spin-polarised, cell with vacuum): 10 to 17 min each on 16 vCPUs (AMD EPYC).", "HSE06 single point, with its SCF unconverged, 2 runs (54 atoms, 4 k-points, spin-polarised, cell with vacuum): 18 to 32 min each on 32 vCPUs (AMD EPYC).", "HSE06 single point, unfinished (54 atoms, 4 k-points, spin-polarised, cell with vacuum): 5.0 h on 32 vCPUs (AMD EPYC).", "Together these used 343 vCPU-hours.", "These runs were for 5 cuts of its faces together."]}}